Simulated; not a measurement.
{"guest": "Ni", "face": "Ru(10-11)", "about": "Ni in place of Ru, from the face inwards. That bears on whether it gathers at the face of a growing film of Ru, or is buried in it. The face was cut from the crystal with a = 2.71, c = 4.28 Å.", "method": "Plane-wave PAW DFT in VASP 6.6.1, with its usual datasets at 450 eV. rev-vdW-DF2 made the structures, from the proposals of the learned potential PET-MAD. RPBE, BEEF-vdW and r²SCAN+rVV10 are single points on those, with all lengths scaled to each one's own lattice. The face is an ideal one, in a small cell with no other defect, and energies are electronic unless they say otherwise. The slab is Ru60, 10.5 Å thick with its lowest 20 atoms held, in a cell of 0.66 nm² by 24.1 Å. Its k-mesh is 3×3 for structures and 4×4 shifted for energies, which are extrapolated from a Gaussian smearing of 0.2 eV, and have a dipole correction. The slab's runs have no spin, and each state was tested for a magnet from one start in rev-vdW-DF2. Against rev-vdW-DF2's, lengths are +0.9% in RPBE, +0.8% in BEEF-vdW, -0.3% in r²SCAN+rVV10. The guest is counted from ferromagnetic solid Ni, and the atom that it replaces from solid Ru.", "search": "One Ru atom was replaced in each of 4 of its planes. At each site, PET-MAD relaxed 32 starts up to 1.5 Å off the site, and DFT the lowest one or two that stayed within 2.4 Å of it and left the other atoms on theirs. Any structure in which whole planes of the film had slid was set aside, even if lower, since these values are for the unfaulted film. The guest may be lower between the atoms, on top of the face, or where a neighbour has filled the site, none of which is sought here, and nor is any barrier.", "known_errors": ["Our check against measurements, mostly quoted ones, had only lone atoms in pure metals, with no halogen and only two on a lattice site. It added the interstitials' zero-point energies. For the deepest H's energy against the enthalpy of solution in the bulk, in 14 cases (H), rev-vdW-DF2 was off by a mean 0.11 eV (24% of their mean size), and by 21% in the changes between them, which met our mark. The first figure is 42% in RPBE, 52% in BEEF-vdW and 23% in r²SCAN+rVV10. For the face's state against the deepest, beside the enthalpy of segregation, in 15 cases (C, S, Si and H), rev-vdW-DF2 was off by a mean 0.29 eV (23% of their mean size), and by 56% in the changes between them, which missed our mark. The first figure is 25% in RPBE, 25% in BEEF-vdW and 30% in r²SCAN+rVV10. Those on a lattice site were off by 0.70 eV (50%) and 0.75 eV (79%), against measurements that we had marked beforehand as weak.", "In random samples, the differences between a case's states and tops moved by a mean 0.01 eV (1% of their mean size) and at most 0.10 eV, in 174 cases, with two more k-points each way in rev-vdW-DF2. Lone atoms' formation energies then moved by a mean 0.01 eV (1% of their mean size) and at most 0.14 eV, in 171 cases. The Bader charges' grid wasn't tested.", "Our DFT code, a second code with its own datasets, differed on the energies between states and tops by a mean 0.02 eV (1% of their mean size) and at most 0.14 eV, in 122 cases, and in r²SCAN+rVV10 by a mean 0.02 eV (1% of their mean size) and at most 0.15 eV, in 122 cases. It didn't repeat the formation energies.", "On lattice sites, a larger slab moved those differences in rev-vdW-DF2 by a mean 0.11 eV (13% of their mean size) and at most 0.53 eV, in 18 cases, and the formation energies by a mean 0.09 eV (5% of their mean size) and at most 0.59 eV, in 20 cases.", "Between the atoms, a larger slab moved those differences in rev-vdW-DF2 by a mean 0.08 eV (4% of their mean size) and at most 0.37 eV, in 9 cases, and the formation energies by a mean 0.05 eV (4% of their mean size) and at most 0.20 eV, in 9 cases.", "With three times the starts, on the same potential, 1 of 119 states and 1 of 15 tops were new or over 0.05 eV lower."], "sites": [{"site_under_the_outermost_atoms_Å": 0.0, "the_guest_lies": "in the site", "formation_energy_eV": {"rev-vdW-DF2": -0.27, "RPBE": -0.25, "BEEF-vdW": -0.25, "r²SCAN+rVV10": -0.17, "range": "0.10 eV, 43% of their mean size", "signs": "agree"}, "energy_over_that_at_4.4_Å_eV": {"rev-vdW-DF2": -0.64, "RPBE": -0.59, "BEEF-vdW": -0.62, "r²SCAN+rVV10": -0.62, "range": "0.05 eV, 8% of their mean size", "signs": "agree"}, "in_rev-vdW-DF2": {"move_off_the_site_Å": 0.06, "height_over_the_clean_face's_outermost_atoms_Å": -0.06, "nearest_neighbours_Å": {"Ru": [2.52, 2.59, 2.59, 2.59, 2.59, 2.65, 2.7, 2.7]}, "bader_charge_e": -0.03, "largest_move_of_a_film_atom_Å": 0.04, "it_and_its_neighbours_Å": "Ni 0.00 0.00 -0.06; Ru -0.67 -0.93 -2.30; Ru -2.37 -1.02 -0.30; Ru -0.21 -2.57 -0.30; Ru -0.45 1.69 -1.97; Ru 1.75 0.11 -1.97; Ru 1.54 2.14 -0.29; Ru -2.20 1.56 -0.01; Ru 2.17 -1.59 -0.01"}}, {"site_under_the_outermost_atoms_Å": 0.3, "the_guest_lies": "in the site", "formation_energy_eV": {"rev-vdW-DF2": -0.19, "RPBE": -0.19, "BEEF-vdW": -0.19, "r²SCAN+rVV10": -0.11, "range": "0.08 eV, 47% of their mean size", "signs": "agree"}, "energy_over_that_at_4.4_Å_eV": {"rev-vdW-DF2": -0.57, "RPBE": -0.53, "BEEF-vdW": -0.55, "r²SCAN+rVV10": -0.55, "range": "0.04 eV, 7% of their mean size", "signs": "agree"}, "in_rev-vdW-DF2": {"move_off_the_site_Å": 0.07, "height_over_the_clean_face's_outermost_atoms_Å": -0.36, "nearest_neighbours_Å": {"Ru": [2.59, 2.59, 2.59, 2.59, 2.6, 2.6, 2.67, 2.68, 2.68]}, "bader_charge_e": -0.03, "largest_move_of_a_film_atom_Å": 0.05, "it_and_its_neighbours_Å": "Ni 0.00 0.00 -0.36; Ru 0.19 -2.03 -1.96; Ru -1.99 -0.46 -1.96; Ru 0.23 2.56 -0.01; Ru 2.36 1.03 -0.01; Ru 1.74 0.12 -2.30; Ru -0.44 1.69 -2.30; Ru -1.55 -2.15 -0.02; Ru 2.19 -1.55 -0.30; Ru -2.17 1.58 -0.30"}}, {"site_under_the_outermost_atoms_Å": 2.3, "the_guest_lies": "in the site", "formation_energy_eV": {"rev-vdW-DF2": 0.54, "RPBE": 0.52, "BEEF-vdW": 0.53, "r²SCAN+rVV10": 0.61, "range": "0.09 eV, 16% of their mean size", "signs": "agree"}, "energy_over_that_at_4.4_Å_eV": {"rev-vdW-DF2": 0.16, "RPBE": 0.17, "BEEF-vdW": 0.16, "r²SCAN+rVV10": 0.17, "range": "0.01 eV, 6% of their mean size", "signs": "agree"}, "in_rev-vdW-DF2": {"move_off_the_site_Å": 0.05, "height_over_the_clean_face's_outermost_atoms_Å": -2.32, "nearest_neighbours_Å": {"Ru": [2.53, 2.63, 2.63, 2.63, 2.63, 2.63, 2.63, 2.66, 2.7, 2.7, 2.71, 2.71]}, "bader_charge_e": 0.04, "largest_move_of_a_film_atom_Å": 0.05, "it_and_its_neighbours_Å": "Ni 0.00 0.00 -2.32; Ru 0.65 0.90 -0.05; Ru -1.71 -0.10 -0.34; Ru 0.45 -1.66 -0.34; Ru -1.96 -0.42 -4.03; Ru 0.22 -1.99 -4.03; Ru 2.40 1.03 -1.95; Ru 0.22 2.60 -1.95; Ru -1.54 -2.14 -1.99; Ru 1.77 0.13 -4.37; Ru -0.44 1.72 -4.37; Ru 2.20 -1.59 -2.30; Ru -2.20 1.58 -2.30"}}, {"site_under_the_outermost_atoms_Å": 4.4, "the_guest_lies": "in the site", "formation_energy_eV": {"rev-vdW-DF2": 0.38, "RPBE": 0.34, "BEEF-vdW": 0.36, "r²SCAN+rVV10": 0.45, "range": "0.11 eV, 29% of their mean size", "signs": "agree"}, "in_rev-vdW-DF2": {"move_off_the_site_Å": 0.01, "height_over_the_clean_face's_outermost_atoms_Å": -4.38, "nearest_neighbours_Å": {"Ru": [2.63, 2.63, 2.64, 2.64, 2.65, 2.65, 2.69, 2.69, 2.7, 2.7, 2.73, 2.73]}, "bader_charge_e": 0.01, "largest_move_of_a_film_atom_Å": 0.04, "it_and_its_neighbours_Å": "Ni 0.00 0.00 -4.38; Ru 0.21 -2.00 -6.07; Ru -1.97 -0.44 -6.07; Ru 0.22 2.61 -4.03; Ru 2.40 1.04 -4.03; Ru -1.54 -2.13 -4.05; Ru 0.66 0.91 -1.98; Ru 1.75 0.12 -6.42; Ru -0.44 1.70 -6.42; Ru -2.19 1.58 -4.38; Ru 2.19 -1.58 -4.38; Ru -1.76 -0.13 -2.30; Ru 0.44 -1.71 -2.30"}}], "run_times": ["rev-vdW-DF2 single points on a crystal at several volumes in VASP, 2 runs (1 to 2 atoms): 356 to 370 s each on 16 vCPUs (AMD EPYC).", "RPBE single points on a crystal at several volumes in VASP, 2 runs (1 to 2 atoms): 41 to 45 s each on 16 vCPUs (AMD EPYC).", "BEEF-vdW single points on a crystal at several volumes in VASP, 2 runs (1 to 2 atoms): 380 to 384 s each on 16 vCPUs (AMD EPYC).", "r²SCAN+rVV10 single points on a crystal at several volumes in VASP, 2 runs (1 to 2 atoms): 106 to 132 s each on 16 vCPUs (AMD EPYC).", "a search with the learned potential PET-MAD, 5 runs (60 atoms): 31 to 44 s each on 16 vCPUs (AMD EPYC, Intel Xeon).", "rev-vdW-DF2 relaxation of a slab in VASP, with the learned potential PET-MAD choosing the steps, 6 runs (60 atoms): 1,221 to 1,532 s each on 16 vCPUs (AMD EPYC, Intel Xeon).", "rev-vdW-DF2 single point on a slab in VASP, with Bader's charges by critic2, 5 runs (60 atoms): 877 to 1,490 s each on 16 vCPUs (AMD EPYC).", "RPBE, BEEF-vdW and r²SCAN+rVV10 single points on a slab in VASP, 5 runs (60 atoms): 4,147 to 7,492 s each on 16 vCPUs (AMD EPYC, Intel Xeon).", "rev-vdW-DF2 test for spin in VASP, 5 runs (60 atoms): 2,128 to 3,342 s each on 16 vCPUs (AMD EPYC, Intel Xeon)."]}